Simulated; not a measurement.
{"formula": "Ir6Zn5Sn", "space_group": "Immm", "property": "Mössbauer parameters", "of": {"nucleus": "119Sn"}, "method": {"name": "r²SCAN", "program": "dft", "known_error": "In our tests its isomer shifts missed 27 measured ones by 0.12 mm/s on average, and its splittings were typically a quarter off, and too large for tin(II)."}, "notes": ["The parameters are for atoms at rest. Velocities are for the γ ray of 23.87 keV. The splitting has the sign of eQVzz, for the excited level's tabulated quadrupole moment Q of −132 mb (Stone, IAEA, INDC(NDS)-0833, 2021).", "The isomer shift is against CaSnO₃ or SnO₂, from the density at the nucleus by a straight line that is fitted to the measured shifts of 27 sites. How well it ranks similar crystals hasn't been tested.", "Spin–orbit coupling is left out, which can move the gradients at and beside Ir and Sn. In our tests it moved some heavy elements' by next to nothing, and Bi's in Bi₂Se₃ by over half."], "structure": {"cell": {"a": 4.304, "b": 6.084, "c": 12.899}, "sites": [["Ir", "4g", 0, 0.2407, 0], ["Ir", "8l", 0, 0.2546, 0.3309], ["Zn", "2b", 0, 0.5, 0.5], ["Zn", "4i", 0, 0, 0.1682], ["Zn", "4j", 0.5, 0, 0.3329], ["Sn", "2c", 0.5, 0.5, 0]], "relaxed_in": "r²SCAN", "starting_structure": "a calculated one from the Alexandria database"}, "values": {"sites": {"Sn": {"isomer_shift_mm_per_s": 1.02, "quadrupole_splitting_mm_per_s": -0.04, "Vzz_1e21_V_per_m2": 0.49, "asymmetry": 0.33, "Vzz_axis": "along b"}}}, "ground_state": {"method": "r²SCAN", "program": "dft", "energy_above_hull_meV_per_atom": 29, "magnetic_order": "none"}, "notes_on_the_results": {"notes": ["By Löwdin's projections, Sn's valence shell holds 1.34 s and 3.04 p electrons, of which the p orbital along the axis of Vzz holds 1.00 electrons, and the two across it 1.02 each on average. These counts move charge from anions to cations, so they compare only between sites with like neighbours, and to about 0.03 electron. In our tests an imbalance of under 0.2 electron followed the gradient poorly. In a few test crystals an s electron was worth about +3.6 mm/s of shift, and a p electron −0.4.", "The remaining notes are on the crystal's structure and ground state.", "Spin–orbit coupling takes the ground state's density of states at the Fermi level from 0.28 to 0.35 per eV per atom."]}, "run_times": {"this_property": ["r²SCAN single point with electric field gradients, 2 runs (12 atoms): 14 s (540 k-points) and 18 s (1,125 k-points) on 16 vCPUs.", "r²SCAN single point (12 atoms, 540 k-points): 12 s on 16 vCPUs (AMD EPYC).", "Together these used 12 vCPU-minutes."]}}